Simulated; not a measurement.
{"formula": "ZrVI6", "space_group": "P-31m", "property": "effective masses", "method": {"name": "r²SCAN+U+rVV10 without spin–orbit coupling or phonons, as the bare bands' conductivity masses, averaged over each edge's carriers at 300 K", "program": "The DFT code and BoltzTraP2 26.3.1"}, "notes": ["A carrier's mass is the harmonic mean over directions.", "The distance to the next band is the least at one k-point, among the states within 0.1 eV of the edge.", "Spin–orbit coupling on its heavy atoms can change the masses markedly.", "Spin–orbit coupling splits a degenerate valence top, and can make the holes' density-of-states mass lighter.", "The moments are held in their order, which a real crystal may have lost at 300 K. Another order, even of nearly the same energy, can halve or double a heavy mass.", "These masses can depend strongly on the U, and with the same U two codes differed by a quarter in one of our tests. Real carriers in such a crystal may hop as small polarons, which are left out.", "The remaining notes are on the crystal's structure and ground state.", "In our tests on five chlorides and bromides, the gap in r²SCAN with a U was up to 1.5 eV too narrow.", "r²SCAN+U+rVV10 can choose the wrong magnetic order, or give one to a crystal that really has none."], "caution": "Some of these results are doubtful; see the notes after them.", "values": {"electron_mass_mₑ": 2.5, "electron_masses_by_direction_mₑ": {"in the ab plane": 14, "along c": 0.95}, "electron_density_of_states_mass_mₑ": 3.9, "effective_density_of_conduction_states_at_300_K_per_cm3": 2e+20, "distance_to_the_next_conduction_band_of_its_spin_eV": 0.15, "hole_mass_mₑ": 7.3, "hole_masses_by_direction_mₑ": {"in the ab plane": 10, "along c": 4.6}, "hole_density_of_states_mass_mₑ": 13, "effective_density_of_valence_states_at_300_K_per_cm3": 1.2e+21, "distance_to_the_next_valence_band_of_its_spin_eV": 0.0}, "structure": {"cell": {"a": 7.186, "c": 6.756}, "sites": [["Zr", "1a", 0, 0, 0], ["V", "1b", 0, 0, 0.5], ["I", "6k", 0.32, 0, 0.2523]], "relaxed_in": "r²SCAN+U+rVV10 (U = 1 eV on V)", "starting_structure": "a calculated one from the Open Quantum Materials Database"}, "ground_state": {"method": "r²SCAN+U+rVV10", "program": "dft", "energy_above_hull_meV_per_atom": 3, "magnetic_order": "antiferromagnetic"}, "notes_on_the_results": {"notes": ["Two bands of one spin meet at the valence top, to within 5 meV.", "The magnetic cell is twice as large as the crystal's primitive cell. That folds the bands, so the next band can be the same one, brought from another wavevector."], "on_the_method": {"known_error": "We have no test on magnets or on bands as narrow as its holes', whose masses depend strongly on the functional and the U, and whose real carriers often hop as small polarons."}}, "run_times": {"this_property": ["r²SCAN+U+rVV10 single point with band energies, 5 runs (16 atoms, 75 k-points, spin-polarised): from 24 s (bands at 17 k-points) to 2.6 min (bands at 320 k-points) on 16 vCPUs, summing to 7.4 min.", "BoltzTraP2, band interpolation and Boltzmann transport (16 atoms, 26 bands, 356 irreducible k-points): 7 s on 4 vCPUs (Intel Xeon).", "Together these used 2.0 vCPU-hours."]}}